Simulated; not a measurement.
{"title": "Ga(C₂H₅)₃(g) + NH₂* → NH(Ga(C₂H₅)₂)* + C₂H₆(g), at a surface In atom on InN(10-10)", "sort": "exchange with a surface group", "process": "epitaxy on InN from the vapour, or its doping, pretreatment or contamination", "equation": "Ga(C₂H₅)₃(g) + NH₂* → NH(Ga(C₂H₅)₂)* + C₂H₆(g)", "surface": "InN(10-10): the unreconstructed m-plane. It is clean but for the reacting site. The site is two bonded surface atoms (In and N), of which the first bears NH₂ and the second H. The step takes place at the first of those two atoms. In the equation, * marks a group on the surface.", "molecules": ["triethylgallium"], "series": [{"series": "exchange with a surface group, as the crystal changes (reaction: Ga(C₂H₅)₃(g) + NH₂* → NH(Ga(C₂H₅)₂)* + C₂H₆(g); face: (10-10); cover of the other sites: none; other atom's group: H)", "what_changes": "the crystal", "here": "InN, at a surface In atom"}, {"series": "exchange with a surface group, as the reaction changes (crystal: InN; face: (10-10); cover of the other sites: none; other atom's group: H; at a surface In atom)", "what_changes": "the reaction", "here": "Ga(C₂H₅)₃(g) + NH₂* → NH(Ga(C₂H₅)₂)* + C₂H₆(g)"}], "method": {"slab": "The slab has 6 atomic layers, and was built at the bulk's r²SCAN+rVV10 lattice constants. Its lowest two layers are held, as is the underside's ending of H. The top's reconstruction and cover were chosen, and weren't tested against others. For this record DFT relaxed all but the 48 held atoms of the slab's 116 (In₄₈N₄₉H₁₉), in a periodic cell of 14.15 by 11.41 Å at 90° (1.61 nm²) that is 27.5 Å high.", "dft": "Plane-wave PAW DFT in our DFT code, with a cutoff of 510 eV (around which the plane waves fade out), a 2×2 mesh of k-points shifted from Γ by 0.5 and 0.5 of a step, Gaussian smearing of 0.02 eV and a dipole correction. Each gas is one molecule in a box, at the same cutoff. Structures were converged on r²SCAN+rVV10's own forces, to 0.03 eV/Å unless a doubt says otherwise, by our optimiser, in which a learned potential only chooses the next point. Each energy is then a single point with a search for lower electronic states, magnetic ones included. The values in HSE06-D3(BJ), rev-vdW-DF2 and RPBE are such single points on r²SCAN+rVV10's structures, and not those methods' own minima or saddles. RPBE has no dispersion term, so can put a state that dispersion binds, as it does a large adsorbed molecule, far too high.", "search": "Paths were searched with the potential PET-MAD (PET-MAD-S 1.6, learned from r²SCAN without spin), with D3(BJ) added. From 2 choices of reacting atoms it relaxed 144 poses with the bonds half made, tried to climb from 22 of them to saddles, and drove the bonds from 10 other starts, and found 26 paths, repeats included. 3 of the lowest paths were then tried in DFT. The record gives one that runs downhill from the gas if there is one, and otherwise the lowest, preferring those without side reactions. Each saddle has a negative curvature in DFT, and was followed down on both sides. A lower path, or another reaction altogether, may exist. Any barrier between the gas and the path's start wasn't searched for in DFT.", "zero_point_terms": "They are harmonic, from the vibrations of 19 atoms at and around the reacting bonds, with all the others held. Each is for r²SCAN+rVV10's own states, and needn't suit a method whose value is between others. None is given for a value whose free molecule isn't wholly among those atoms. ", "warnings": "The optimiser's points go through the program's interface for dynamics, which can warn of a trajectory's energy whenever the search jumps to an unrelated structure. A real change of electronic state at a given structure shows against its single point, and is then listed as a doubt."}, "known_errors": ["This sort of step hasn't been checked against measurements. Where 17 of our saddles' energies from the gas were set against experiments, mostly for small molecules on silicon and metals, r²SCAN+rVV10 was off by 0.38 eV on average (70% of their mean size), and too low in 16. On the same structures the error was 0.30 eV (55%) in rev-vdW-DF2, 0.28 eV (51%) in RPBE.", "In 94 random steps of this kind, a second search with two to four times the tries found a path more than 0.1 eV lower, or one with no barrier, in 6, where barriers averaged 1.0 eV. Six slower ones hadn't ended, and neither search can find a mechanism that wasn't among its routes.", "On our structures, mostly of non-metals, VASP's single points repeated 133 of r²SCAN+rVV10's barriers to 0.008 eV on average (1% of their mean size), and 159 reaction energies to 0.012 eV (1%). A finer k-mesh moved such values by under 0.01 eV on average (under 1%), and by 0.17 eV at most.", "Energies are electronic ones, extrapolated to no smearing, with no zero-point, thermal or entropy terms and no spin–orbit coupling. They hold for this slab and coverage, and the slab's size wasn't varied for this case."], "doubts": ["Some of these results are doubtful; see the notes after them."], "reacting_bonds": {"site_and_mechanism": "the two bonds swap partners", "bonds_to_form": ["Ga117–N114", "C118–H116"], "bonds_to_break": ["Ga117–C118", "N114–H116"]}, "outcome": "Two saddles were found on the path. The path's largest rise is from intermediate 1 to the products apart.", "values": [{"quantity": "barrier", "definition": "The energy of saddle 2 less that of intermediate 1. It's the path's largest rise from a minimum to a later saddle.", "eV": {"r²SCAN+rVV10": 2.73, "HSE06-D3(BJ)": 2.96, "rev-vdW-DF2": 2.58, "RPBE": 2.62}, "agreement": "The slab's 3 methods with dispersion span 0.38 eV, or 14% of r²SCAN+rVV10's value.", "zero_point_term_to_add_eV": {"r²SCAN+rVV10": -0.16}}, {"quantity": "saddle's energy from the gas", "definition": "The energy of saddle 2 less that of the reactants apart. It's negative where the saddle lies below the gas's level.", "eV": {"r²SCAN+rVV10": -0.06, "HSE06-D3(BJ)": -0.16, "rev-vdW-DF2": 0.15, "RPBE": 1.24}, "agreement": "The slab's 3 methods with dispersion disagree on the sign, and span 0.31 eV. RPBE, without dispersion, has the opposite sign to r²SCAN+rVV10."}, {"quantity": "reverse barrier, out of an earlier well", "definition": "The energy of saddle 1 less that of intermediate 1. It's the largest such rise on the way back from the path's end. Intermediate 1 comes before the step's own change is complete, and from the path's end back to it the largest rise is only 0.39 eV in r²SCAN+rVV10.", "eV": {"r²SCAN+rVV10": 1.8, "HSE06-D3(BJ)": 1.99, "rev-vdW-DF2": 1.71, "RPBE": 2.01}, "agreement": "The slab's 3 methods with dispersion span 0.28 eV, or 16% of r²SCAN+rVV10's value.", "zero_point_term_to_add_eV": {"r²SCAN+rVV10": -0.04}}, {"quantity": "largest rise", "definition": "Each method's own largest rise from one state to a later one, between the reactants and the products, among the states that it calculated. In r²SCAN+rVV10 it's from intermediate 1 to the products apart.", "eV": {"r²SCAN+rVV10": 2.8, "HSE06-D3(BJ)": 3.06, "rev-vdW-DF2": 2.58, "RPBE": 2.62}, "agreement": "The slab's 3 methods with dispersion span 0.48 eV, or 17% of r²SCAN+rVV10's value.", "zero_point_term_to_add_eV": {"r²SCAN+rVV10": -0.06}}, {"quantity": "adsorption energy", "definition": "The energy of the adsorbed complex less that of the reactants apart. It's negative where the gas binds. The value includes a change of the surface's own, in which In1–N114 parted. Only places near the reacting sites were searched.", "eV": {"r²SCAN+rVV10": -1.82, "HSE06-D3(BJ)": -2.03, "rev-vdW-DF2": -1.49, "RPBE": -0.28}, "agreement": "The slab's 3 methods with dispersion agree on the sign, and span 0.54 eV, or 30% of r²SCAN+rVV10's value. RPBE, without dispersion, has the same sign as r²SCAN+rVV10."}, {"quantity": "reaction energy", "definition": "The energy of the products apart less that of the reactants apart. It's negative where the step releases energy. The surface after was relaxed from this path's end, and may not be in its lowest form.", "eV": {"r²SCAN+rVV10": 0.01, "HSE06-D3(BJ)": -0.06, "rev-vdW-DF2": 0.08, "RPBE": 0.61}, "agreement": "The slab's 3 methods with dispersion disagree on the sign, and span 0.14 eV."}, {"quantity": "reaction energy to the lowest product found", "definition": "The same equation's energy, to the lowest product of a separate search over sites and conformers, which a learned potential proposed and DFT relaxed. No path to that product was calculated. This case's series take this value. In it N114 is bonded to H115, Ga117, In2 and In1; Ga117 is bonded to C132, C125, N5 and N114.", "eV": {"r²SCAN+rVV10": -2.14, "HSE06-D3(BJ)": -2.22, "rev-vdW-DF2": -1.78, "RPBE": -0.78}, "agreement": "The slab's 3 methods with dispersion agree on the sign, and span 0.44 eV, or 21% of r²SCAN+rVV10's value. RPBE, without dispersion, has the same sign as r²SCAN+rVV10."}, {"quantity": "reaction energy before anything leaves", "definition": "The energy of the path's end less that of the reactants apart.", "eV": {"r²SCAN+rVV10": -0.44, "HSE06-D3(BJ)": -0.55, "rev-vdW-DF2": -0.25, "RPBE": 0.78}, "agreement": "The slab's 3 methods with dispersion agree on the sign, and span 0.30 eV, or 68% of r²SCAN+rVV10's value. RPBE, without dispersion, has the opposite sign to r²SCAN+rVV10."}, {"quantity": "desorption energy of what leaves", "definition": "The energy of the products apart less that of the path's end. It includes the surface's relaxation afterwards, and no barrier to it was searched for.", "eV": {"r²SCAN+rVV10": 0.45, "HSE06-D3(BJ)": 0.49, "rev-vdW-DF2": 0.33, "RPBE": -0.17}, "agreement": "The slab's 3 methods with dispersion agree on the sign, and span 0.16 eV, or 36% of r²SCAN+rVV10's value. RPBE, without dispersion, has the opposite sign to r²SCAN+rVV10.", "zero_point_term_to_add_eV": {"r²SCAN+rVV10": -0.03}}], "rate_constants": {"about": "log₁₀ of rates in s⁻¹ over one saddle at one site, by harmonic transition-state theory. Each takes its method's energies, and r²SCAN+rVV10's quantum vibrations of the atoms that the zero-point terms cover, with those under 50 cm⁻¹ raised to that. The spread is that of the methods with dispersion. It isn't the whole error, since tunnelling, other paths, anharmonic motion and the other atoms' entropy are left out. None is given where a barrier is too low for the theory, or from a molecule that the method binds by under 3kT. They haven't been checked against measurements, and aren't rates of growth or etching.", "tables": [{"of": "From intermediate 1 over saddle 2.", "rates": [{"celsius": 400, "log10_per_second": {"r²SCAN+rVV10": -6.3, "HSE06-D3(BJ)": -8.0, "rev-vdW-DF2": -5.2, "RPBE": -5.4}, "spread_in_decades": 2.8}, {"celsius": 550, "log10_per_second": {"r²SCAN+rVV10": -2.7, "HSE06-D3(BJ)": -4.1, "rev-vdW-DF2": -1.8, "RPBE": -2.0}, "spread_in_decades": 2.3}, {"celsius": 700, "log10_per_second": {"r²SCAN+rVV10": -0.2, "HSE06-D3(BJ)": -1.4, "rev-vdW-DF2": 0.5, "RPBE": 0.3}, "spread_in_decades": 1.9}]}, {"of": "Backwards from intermediate 1 over saddle 1. ", "rates": [{"celsius": 400, "log10_per_second": {"r²SCAN+rVV10": -0.4, "HSE06-D3(BJ)": -1.8, "rev-vdW-DF2": 0.2, "RPBE": -2.0}, "spread_in_decades": 2.0}, {"celsius": 550, "log10_per_second": {"r²SCAN+rVV10": 2.0, "HSE06-D3(BJ)": 0.9, "rev-vdW-DF2": 2.5, "RPBE": 0.7}, "spread_in_decades": 1.6}, {"celsius": 700, "log10_per_second": {"r²SCAN+rVV10": 3.7, "HSE06-D3(BJ)": 2.7, "rev-vdW-DF2": 4.1, "RPBE": 2.6}, "spread_in_decades": 1.4}]}]}, "notes": ["Where two minima follow each other on the path, the saddle between them wasn't located. They can differ in conformation or in bonding."], "states": {"about": "All of these are r²SCAN+rVV10's, unless a key names another method. An atom's number is its place in the cell, and a bonded neighbour is any atom within about 1.3 times the sum of the covalent radii, which at a saddle can be a mere contact. Energies count from the surface before the step, with any arriving gas far away. An imaginary wavenumber is from DFT's curvature along a direction that the optimiser's model gave, so its size is a lower limit. Stiff vibrations are the harmonic ones above 1300 cm⁻¹, of the atoms around the reacting bonds alone. A slab's gap and edges are those of the whole thin slab at its k-points, surface states and underside included, so they aren't the material's own. Those points omit Γ, so they can overstate even the slab's gap, and serve only to compare states. Where a molecule has no bound empty level, its LUMO is a state of its box. The dipole is the whole cell's, and is positive where its positive end is on top.", "in_order": [{"state": "the surface before the step", "is": "a minimum", "lengths_Å": {"N114–H116": 1.02}, "stiff_vibrations_per_cm": [1545, 3436, 3535], "bonded_neighbours_Å": {"N114": "H116 1.02, H115 1.02, In2 2.24, In1 2.32", "H116": "N114 1.02"}, "bader_charges_e": {"N114": -1.24, "H116": 0.36}, "gap_eV": {"r²SCAN+rVV10": 1.12, "HSE06-D3(BJ)": 1.75}, "band_edges_from_the_vacuum_eV": {"r²SCAN+rVV10": {"highest_filled": -4.95, "lowest_empty": -3.83}, "HSE06-D3(BJ)": {"highest_filled": -5.3, "lowest_empty": -3.55}}, "dipole_e_Å": 0.87}, {"state": "the arriving gas", "is": "a molecule of GaC₆H₁₅", "lengths_Å": {"Ga117–C118": 1.97}, "bonded_neighbours_Å": {"Ga117": "C125 1.97, C118 1.97, C132 1.97", "C118": "H123 1.09, H124 1.10, C119 1.53, Ga117 1.97"}, "bader_charges_e": {"Ga117": 1.27, "C118": -0.36}, "homo_lumo_gap_eV": {"r²SCAN+rVV10": 4.66, "HSE06-D3(BJ)": 5.38}}, {"state": "the adsorbed complex", "is": "a minimum off the path, the lowest that was found with the gas whole, which may lie at another site", "energy_eV": -1.82, "lengths_Å": {"Ga117–C118": 1.98, "Ga117–N114": 2.06, "C125–In1": 2.52}, "bonded_neighbours_Å": {"In1": "N5 2.08, N21 2.14, N22 2.16, C125 2.52", "N114": "H116 1.02, H115 1.03, Ga117 2.06, In2 2.17", "Ga117": "C118 1.98, C132 1.99, C125 2.07, N114 2.06", "C118": "H124 1.10, H123 1.10, C119 1.53, Ga117 1.98", "C125": "H131 1.10, H130 1.10, C126 1.52, Ga117 2.07, In1 2.52"}, "bader_charges_e": {"In1": 1.51, "N114": -1.29, "Ga117": 1.37, "C118": -0.34, "C125": -0.44, "sum over the atoms from the gas": -0.01}, "gap_eV": {"r²SCAN+rVV10": 1.14, "HSE06-D3(BJ)": 1.79}, "dipole_e_Å": 0.48, "other_bonds_since_the_reactants": "In1–C125 formed, and In1–N114 parted"}, {"state": "the path's start", "is": "a minimum", "energy_eV": -1.69, "lengths_Å": {"Ga117–N114": 2.08, "C118–H116": 3.72, "Ga117–C118": 1.99, "N114–H116": 1.02}, "other_bonds_since_the_reactants": "In1–C125 formed, and In1–N114 parted"}, {"state": "saddle 1", "is": "a saddle", "energy_eV": -0.99, "lengths_Å": {"Ga117–N114": 2.0, "C118–H116": 3.86, "Ga117–C118": 2.37, "N114–H116": 1.02}, "angles_deg": {"C118–Ga117–N114": 101, "H116–N114–Ga117": 110, "Ga117–C118–H116": 40, "N114–H116–C118": 55}, "imaginary_wavenumber_per_cm": 330, "bonded_neighbours_Å": {"N114": "H116 1.02, H115 1.06, Ga117 2.00, In2 2.20", "H116": "N114 1.02", "Ga117": "C132 1.98, C125 2.01, C118 2.37, N114 2.00", "C118": "H124 1.09, H123 1.09, C119 1.51, Ga117 2.37, In10 2.57"}, "bader_charges_e": {"N114": -1.34, "H116": 0.35, "Ga117": 1.36, "C118": -0.45}, "gap_eV": {"r²SCAN+rVV10": 1.01, "HSE06-D3(BJ)": 1.64}, "dipole_e_Å": 0.92, "other_bonds_since_the_reactants": "In10–C118 formed, and In1–N114 parted"}, {"state": "intermediate 1", "is": "a minimum", "energy_eV": -2.79, "lengths_Å": {"Ga117–N114": 1.82, "C118–H116": 5.02, "Ga117–C118": 4.86, "N114–H116": 1.02}, "bonded_neighbours_Å": {"N114": "H116 1.02, Ga117 1.82, In2 2.09", "H116": "N114 1.02", "Ga117": "N114 1.82, C132 1.96, C125 1.99", "C118": "H124 1.09, H123 1.10, C119 1.53, In10 2.19"}, "bader_charges_e": {"N114": -1.44, "H116": 0.35, "Ga117": 1.36, "C118": -0.31}, "gap_eV": {"r²SCAN+rVV10": 1.32, "HSE06-D3(BJ)": 1.96}, "dipole_e_Å": 0.87, "other_bonds_since_the_reactants": "In10–C118 and N14–H115 formed, and In1–N114 and N114–H115 parted"}, {"state": "intermediate 2", "is": "a minimum", "energy_eV": -2.11, "lengths_Å": {"Ga117–N114": 1.82, "C118–H116": 2.78, "Ga117–C118": 5.15, "N114–H116": 1.02}, "other_bonds_since_the_reactants": "In3–C118 and N14–H115 formed, and In1–N114 and N114–H115 parted"}, {"state": "saddle 2", "is": "a saddle", "energy_eV": -0.06, "lengths_Å": {"Ga117–N114": 1.8, "C118–H116": 1.29, "Ga117–C118": 4.06, "N114–H116": 1.51}, "angles_deg": {"C118–Ga117–N114": 34, "H116–N114–Ga117": 134, "Ga117–C118–H116": 33, "N114–H116–C118": 159}, "imaginary_wavenumber_per_cm": 1158, "bonded_neighbours_Å": {"N114": "Ga117 1.80, In2 2.05", "H116": "C118 1.29", "Ga117": "N114 1.80, C132 1.97, C125 2.05", "C118": "H123 1.09, H124 1.11, H116 1.29, C119 1.52, In3 2.48"}, "bader_charges_e": {"N114": -1.46, "H116": 0.32, "Ga117": 1.3, "C118": -0.32}, "gap_eV": {"r²SCAN+rVV10": 0.76, "HSE06-D3(BJ)": 1.29}, "dipole_e_Å": 0.67, "other_bonds_since_the_reactants": "In3–C118 and N14–H115 formed, and In1–N114 and N114–H115 parted"}, {"state": "the path's end", "is": "a minimum", "energy_eV": -0.44, "lengths_Å": {"Ga117–N114": 1.8, "C118–H116": 1.1, "Ga117–C118": 4.77, "N114–H116": 2.56}, "bonded_neighbours_Å": {"N114": "Ga117 1.80, In2 2.04", "H116": "C118 1.10", "Ga117": "N114 1.80, C132 1.98, C125 2.06", "C118": "H123 1.09, H124 1.10, H116 1.10, C119 1.52"}, "bader_charges_e": {"N114": -1.43, "H116": 0.01, "Ga117": 1.31, "C118": -0.01}, "gap_eV": {"r²SCAN+rVV10": 0.54, "HSE06-D3(BJ)": 1.0}, "dipole_e_Å": 0.63, "other_bonds_since_the_reactants": "In1–C125 and N14–H115 formed, and In1–N114 and N114–H115 parted"}, {"state": "the surface after the step", "is": "a minimum", "lengths_Å": {"Ga117–N114": 1.79}, "stiff_vibrations_per_cm": [1442, 1449, 2856, 2884, 2993, 3022, 3070], "bonded_neighbours_Å": {"N114": "Ga117 1.79, In2 2.04", "Ga117": "N114 1.79, C132 1.97, C125 2.06"}, "bader_charges_e": {"N114": -1.44, "Ga117": 1.31}, "gap_eV": {"r²SCAN+rVV10": 0.46, "HSE06-D3(BJ)": 0.9}, "band_edges_from_the_vacuum_eV": {"r²SCAN+rVV10": {"highest_filled": -4.66, "lowest_empty": -4.2}, "HSE06-D3(BJ)": {"highest_filled": -4.97, "lowest_empty": -4.07}}, "dipole_e_Å": 0.51, "other_bonds_since_the_reactants": "In1–C125 and N14–H115 formed, and In1–N114 and N114–H115 parted"}, {"state": "the leaving gas", "is": "a molecule of C₂H₆", "lengths_Å": {"C118–H116": 1.09}, "bonded_neighbours_Å": {"H116": "C118 1.09", "C118": "H124 1.09, H116 1.09, H123 1.09, C119 1.52"}, "bader_charges_e": {"H116": -0.02, "C118": 0.06}, "homo_lumo_gap_eV": {"r²SCAN+rVV10": 8.38, "HSE06-D3(BJ)": 8.79}}]}, "structures": {"about": "Positions in Å of the reacting groups and the atoms that hold them, with the vacuum along +z. The slab is periodic in its plane, so two bonded atoms may be printed a cell apart. The minima and saddles are r²SCAN+rVV10's.", "the path's start": "In1 1.76 2.95 14.71; In2 5.27 2.76 14.85; In3 8.84 2.99 14.54; In10 5.30 -2.66 14.51; N114 5.26 1.68 16.74; H115 5.52 0.75 16.39; H116 6.04 1.99 17.32; Ga117 3.71 1.24 18.06; C118 3.64 -0.74 18.10; C119 2.24 -1.28 18.40; H120 1.53 -0.97 17.63; H121 2.21 -2.38 18.44; H122 1.86 -0.92 19.36; H123 3.97 -1.09 17.11; H124 4.36 -1.12 18.82; C125 2.12 2.04 16.99; C126 0.77 2.15 17.69; H127 0.08 2.86 17.23; H128 0.28 1.17 17.70; H129 0.89 2.47 18.73; H130 2.63 3.00 16.82; H131 2.17 1.27 16.20; C132 4.11 2.36 19.65; C133 5.37 1.91 20.40; H134 5.59 2.53 21.27; H135 5.28 0.87 20.74; H136 6.26 1.95 19.76; H137 4.21 3.40 19.34; H138 3.26 2.33 20.33", "saddle 1": "In1 1.78 2.96 14.65; In2 5.30 2.70 14.83; In3 8.85 3.01 14.53; In10 5.22 -2.63 14.86; N114 5.40 1.37 16.58; H115 5.60 0.54 15.95; H116 6.24 1.55 17.13; Ga117 3.99 0.51 17.71; C118 4.26 -1.76 17.09; C119 3.56 -2.61 18.13; H120 2.48 -2.44 18.09; H121 3.71 -3.68 18.00; H122 3.88 -2.36 19.14; H123 3.67 -1.32 16.29; H124 5.31 -1.50 17.20; C125 2.29 1.38 17.08; C126 1.00 1.04 17.81; H127 0.15 1.63 17.47; H128 0.74 -0.01 17.64; H129 1.09 1.19 18.89; H130 2.54 2.45 17.15; H131 2.22 1.03 16.04; C132 4.52 0.47 19.61; C133 5.90 -0.11 19.87; H134 6.16 -0.10 20.93; H135 5.97 -1.15 19.54; H136 6.69 0.44 19.34; H137 4.47 1.51 19.96; H138 3.76 -0.07 20.18", "saddle 2": "In1 1.79 2.97 14.69; In2 5.34 2.76 14.86; In3 8.76 2.91 14.81; In10 5.31 -2.79 14.48; N114 5.88 1.80 16.59; H115 5.37 -0.31 15.67; H116 7.38 1.98 16.63; Ga117 4.58 1.74 17.84; C118 8.57 2.03 17.12; C119 8.50 3.11 18.20; H120 7.51 3.09 18.67; H121 9.25 2.96 18.99; H122 8.65 4.10 17.78; H123 8.47 1.01 17.51; H124 9.60 1.99 16.71; C125 2.65 2.08 17.21; C126 1.52 1.82 18.21; H127 0.53 2.06 17.81; H128 1.51 0.77 18.49; H129 1.65 2.41 19.11; H130 2.70 3.14 16.91; H131 2.58 1.40 16.35; C132 4.79 1.40 19.77; C133 4.65 2.70 20.58; H134 4.75 2.52 21.66; H135 5.41 3.43 20.31; H136 3.67 3.17 20.43; H137 4.05 0.67 20.10; H138 5.78 0.96 19.94", "the path's end": "In1 1.77 2.97 14.68; In2 5.29 2.73 14.99; In3 8.82 2.97 14.62; In10 5.31 -2.78 14.51; N114 5.41 1.50 16.62; H115 5.33 -0.24 15.66; H116 7.96 1.76 16.60; Ga117 4.02 1.34 17.74; C118 8.71 2.09 17.34; C119 8.19 3.28 18.13; H120 7.19 3.06 18.51; H121 8.84 3.52 18.97; H122 8.12 4.17 17.50; H123 8.87 1.21 17.95; H124 9.69 2.30 16.88; C125 2.17 2.01 17.12; C126 0.94 1.87 18.00; H127 0.03 2.27 17.54; H128 0.75 0.82 18.22; H129 1.08 2.39 18.95; H130 2.42 3.06 16.90; H131 2.11 1.33 16.24; C132 4.05 0.53 19.54; C133 4.26 1.60 20.63; H134 4.25 1.16 21.63; H135 5.21 2.11 20.51; H136 3.47 2.36 20.60; H137 3.11 0.00 19.71; H138 4.86 -0.21 19.58"}, "notes_on_the_results": {"doubts": ["As relaxed, the surface differs from the surface as it was built and described: it has gained 1 In–N bond.", "Intermediate 2 lies 0.68 eV above intermediate 1. No path up to it was converged, so a higher saddle may lie there.", "By intermediate 1, N114–H115 parted too. The equation doesn't show that, and the energies include it.", "This path's product lies 2.1 eV above the lowest that was found in r²SCAN+rVV10, so the rise to it is this path's alone, and the step's may be far lower.", "The barrier counts from a well 0.97 eV below the whole adsorbed gas, in which a ligand has passed to the surface (In10–C118 formed). It isn't that of a direct exchange."]}, "run_times": ["relaxations with the learned potential PET-MAD and D3(BJ) (116 atoms): 141 s on 8 vCPUs (AMD EPYC).", "search for the step's paths with the learned potential PET-MAD and D3(BJ) (138 atoms): 5,022 s on 16 vCPUs (AMD EPYC).", "r²SCAN+rVV10 relaxation in our DFT code, with the learned potential PET-MAD choosing the steps, 8 runs (116 to 138 atoms): 82 to 653 s each on 16 vCPUs (AMD EPYC, Intel Xeon).", "r²SCAN+rVV10 single point in our DFT code, with a search for lower electronic states, 14 runs (116 to 138 atoms): 135 to 750 s each on 16 vCPUs (AMD EPYC, AMD EPYC 9755, Intel Xeon, Intel Xeon Platinum 8259CL).", "r²SCAN+rVV10 relaxation of a molecule in our DFT code, with the learned potential PET-MAD choosing the steps, 2 runs (8 to 22 atoms): 59 to 70 s each on 8 vCPUs (AMD EPYC, Intel Xeon).", "r²SCAN+rVV10 single point of a molecule in our DFT code, with a search for lower electronic states, 2 runs (8 to 22 atoms): 33 to 71 s each on 8 vCPUs (AMD EPYC, Intel Xeon).", "r²SCAN+rVV10 search for saddles and their ends in our DFT code, with the learned potential PET-MAD choosing the steps (138 atoms): 3,529 s on 16 vCPUs (AMD EPYC).", "search for the lowest product with the learned potential PET-MAD and D3(BJ) (138 atoms): 525 s on 16 vCPUs (AMD EPYC).", "rev-vdW-DF2 single point in our DFT code, with a search for lower electronic states, 2 runs (116 to 130 atoms): 145 to 575 s each on 16 vCPUs (AMD EPYC, Intel Xeon).", "RPBE single point in our DFT code, with a search for lower electronic states, 2 runs (116 to 130 atoms): 93 to 311 s each on 16 vCPUs (AMD EPYC, Intel Xeon).", "HSE06-D3(BJ) single point in our DFT code, with a search for lower electronic states (130 atoms): 36 s on one H100.", "ωB97M-V single point in our DFT code, with a search for lower electronic states (130 atoms): 89 s on one H100.", "rev-vdW-DF2 single point of a molecule in our DFT code, with a search for lower electronic states, 2 runs (8 to 22 atoms): 21 to 49 s each on 8 vCPUs (AMD EPYC, Intel Xeon).", "RPBE single point of a molecule in our DFT code, with a search for lower electronic states, 2 runs (8 to 22 atoms): 14 to 33 s each on 8 vCPUs (AMD EPYC, Intel Xeon).", "HSE06-D3(BJ) single point of a molecule in our DFT code, with a search for lower electronic states (22 atoms): 16 s on one H200.", "HSE06-D3(BJ) single point of a molecule in our DFT code, with a search for lower electronic states (8 atoms): 50 s on 8 vCPUs (Intel Xeon).", "HSE06-D3(BJ) single point in our DFT code, with a search for lower electronic states (116 atoms): 1,362 s on 16 vCPUs (Intel Xeon).", "rev-vdW-DF2 single points on 6 structures in our DFT code, with a search for lower electronic states (138 atoms): 2,311 s on 16 vCPUs (Intel Xeon).", "RPBE single points on 6 structures in our DFT code, with a search for lower electronic states (138 atoms): 1,214 s on 16 vCPUs (AMD EPYC).", "HSE06-D3(BJ) single points on 6 structures in our DFT code, with a search for lower electronic states (138 atoms): 200 s on one H100.", "r²SCAN+rVV10 force constants by finite differences in our DFT code, 7 runs (116 to 138 atoms): 833 to 3,738 s each on 16 vCPUs (AMD EPYC, Intel Xeon).", "r²SCAN+rVV10 force constants by finite differences in our DFT code, 2 runs (8 to 22 atoms): 302 to 732 s each on 8 vCPUs (AMD EPYC, Intel Xeon)."]}